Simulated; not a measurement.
{"formula": "La2Au4GaGe3", "space_group": "P-4m2", "property": "optical response and colour of a metal", "method": {"name": "r²SCAN", "program": "dft", "known_error": "In our tests on 21 metals, its reflectance near 633 nm missed the measured one by 4 percentage points in the median, but by 19 to 28 in copper, TiN and AuAl₂, and in an earlier test by 38 in VN."}, "notes": ["The spectrum is that of independent particles, without local fields or spin–orbit coupling. The free electrons' damping isn't calculated, but taken as 0.1 eV. The transitions between bands are smeared by 0.1 eV, and their lifetimes, which would smooth peaks and dips, are left out.", "A reflectance is a flat surface's at normal incidence, and the colour is that of its mirror reflection in daylight. They and ε are means over polarisations. The film is free-standing and has that mean ε, and the sunlight is AM1.5G. The sphere is far smaller than the wavelength, and a value for a range is a mean over photon energy.", "r²SCAN puts the filled d bands of Au too high, so any transitions from them begin too low, in a true metal by some tenths of an eV. r²SCAN misplaces the f levels of La, so the transitions from or to them are unreliable.", "The lowest plasmon is taken as the first energy at which ε₁ rises through zero with an ε₂ under 2, or under 5 if that zero is sharp. The strongest peak of energy loss can lie far higher. Over 8 eV ε₁ often grazes zero, so the plasmon can be many eV wide, and another zero could have counted. Its energy hasn't been tested against measurement."], "structure": {"cell": {"a": 4.446, "c": 10.588}, "sites": [["La", "2g", 0, 0.5, 0.2456], ["Au", "1a", 0, 0, 0], ["Au", "1b", 0.5, 0.5, 0], ["Au", "2g", 0, 0.5, 0.6284], ["Ga", "1c", 0.5, 0.5, 0.5], ["Ge", "1d", 0, 0, 0.5], ["Ge", "2g", 0, 0.5, 0.8659]], "relaxed_in": "r²SCAN", "starting_structure": "a calculated one from the Alexandria database"}, "values": {"unscreened_plasma_energy_of_free_electrons_eV": 4.67, "least_unscreened_plasma_energy_over_polarisations_eV": 3.79, "polarisation_of_plasmon_and_onset": "across c", "lowest_plasmon_eV": 13.02, "interband_onset_eV": null, "reflectance_percent": {"450 nm": 51, "550 nm": 55, "633 nm": 51, "650 nm": 51}, "permittivity_at_633_nm": {"ε1": 3.0, "ε2": 20}, "interband_ε2": {"0.5 eV": 47, "0.75 eV": 34, "1 eV": 23, "1.25 eV": 16, "1.5 eV": 15, "2 eV": 20, "3 eV": 13, "5 eV": 7.3}, "colour_CIELAB": {"L*": 78, "a*": -2, "b*": 3, "C*": 4}, "sunlight_absorbed_by_an_opaque_piece_percent": 42, "daylight_through_a_10_nm_film_percent": 23, "width_of_hyperbolic_range_eV": 0.0, "absorption_of_a_small_sphere_in_water_um2_per_um3": {"400 to 700 nm": 16, "700 to 1350 nm": 7.0}, "mean_interband_ε2_from_800_to_2500_nm": 25}, "ground_state": {"method": "r²SCAN", "program": "dft", "energy_above_hull_meV_per_atom": 0, "magnetic_order": "none"}, "notes_on_the_results": {"notes": ["The free electrons' plasma energy is 4.67 eV (5.0 across c and 3.8 along c). The plasmon is given for light polarised across c, where the crystal conducts best. That polarisation's ε₁ first rises through zero at 1.43 eV, but with an ε₂ of 15 that is too damped to count as a plasmon. The lowest zero that is sharp, or has little loss, is the plasmon at 13.02 eV.", "Up to 8 eV, the mean ε₂ of the transitions between bands has a local peak of 22 at 2.1 eV. For light polarised across c, the ε₂ of the transitions between bands is already over 1 at 0.3 eV, the lowest energy that is looked at, so no onset is given. A clear window, in which it stays under 1 just above the plasmon, is looked for only where the plasmon lies under 5 eV.", "Between 0.5 and 5 eV, a small sphere of it in water absorbs with its most prominent peak at 1.40 eV, where its cross-section for each volume is 10 μm² per μm³ and ε is −1.4 + 15i for the polarisation that absorbs most. By 5 eV that cross-section has risen further, to 69. The sphere's plasmon needs ε₁ near −3.5 and a small ε₂.", "From 2.71 eV to 3.33 eV, ε₁ is negative for one polarisation and positive for another, and that is the widest of several such stretches. But to count as hyperbolic it has to be larger in size than ε₂ in both, and no such range is 0.05 eV wide. Within that stretch it comes nearest at 3.12 eV, where ε is −2.9 + 12i across c and 0.41 + 13i along c."]}, "run_times": {"this_property": ["r²SCAN single point with independent-particle optics (10 atoms, 294 k-points, 147-point k-mesh for the optics, 162 bands, k·p interpolation between the k-points): 1.9 min on 4 vCPUs (AMD EPYC)."]}}